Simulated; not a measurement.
{"formula": "LiFe2F6", "space_group": "P4_2/mnm", "property": "band gap", "method": {"name": "HSE06, without phonons or spin–orbit coupling", "program": "dft", "known_error": "In our tests on 44 magnetic insulators of 3d metals, HSE06 missed the measured gap, mostly an edge of absorption, by 0.7 eV on average, and was usually too wide."}, "notes": ["Those differ slightly, which adds to the error of any difference between the runs, and can by itself fail a check.", "HSE06's band edges were sought on its k-mesh, at points where the ground state's bands lie at or near their edges, and where its own levels pointed to a narrower gap. So a place that symmetry doesn't fix is usually taken from those bands, and is only rough.", "HSE06 can hold up moments and open a false gap in a compound that is really a metal, as many with one d electron or a mixed valence are.", "Coordinates of k are in the reciprocal axes of the conventional cell.", "The remaining notes are on the crystal's structure and ground state.", "A measured crystal that otherwise matches it is reported with a distortion to a lower symmetry, which the calculated one lacks.", "A real form can lie above another if it is made at high pressure or temperature. DFT can also misrank two forms, as r²SCAN puts rutile above anatase, and hcp Co above bcc.", "r²SCAN+U can choose the wrong magnetic order, or give one to a crystal that really has none."], "values": {"band_gap_eV": 0.88, "gap_type": "indirect, but nearly direct", "valence_top_at": "A", "conduction_bottom_at": "near k = (0.2, 0.19, 0.5)", "least_direct_gap_eV": 0.9, "least_direct_gap_at": "A", "sizes_of_the_largest_moments_within_atomic_spheres_μB": {"Fe": 3.84, "F": 0.11}}, "structure": {"cell": {"a": 4.67, "c": 9.103}, "sites": [["Li", "2a", 0, 0, 0], ["Fe", "4e", 0, 0, 0.3373], ["F", "4f", 0.2951, 0.2951, 0], ["F", "8j", 0.2984, 0.2984, 0.3308]], "relaxed_in": "r²SCAN+U (U = 2.5 eV on Fe)", "starting_structure": "a calculated one from the Materials Project"}, "ground_state": {"method": "r²SCAN+U", "program": "dft", "energy_above_hull_meV_per_atom": 14, "band_gap_eV": 0.33, "magnetic_order": "antiferromagnetic"}, "notes_on_the_results": {"notes": ["The remaining notes are on the crystal's structure and ground state.", "The crystal lies 14 meV per atom above another structure of this formula, a measured one (COD 1000239) in space group P4_2nm."]}, "run_times": {"this_property": ["HSE06 single point with band energies (18 atoms, 75 k-points, bands at 6 k-points, spin-polarised): 54 s on 16 vCPUs (AMD EPYC).", "PBEsol+U single point, 2 runs (18 atoms, 18 k-points, spin-polarised): 9 to 10 s each on 4 vCPUs (AMD EPYC).", "PBEsol+U search for the lowest filling of the orbitals (18 atoms, 18 k-points, spin-polarised, light settings): 38 s on 4 vCPUs (AMD EPYC).", "HSE06 single point with band energies (18 atoms, 75 k-points, bands at 7 k-points, spin-polarised): 3.7 min on 16 vCPUs (AMD EPYC).", "Together these used 77 vCPU-minutes."]}}